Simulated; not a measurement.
{"series": "Ions by the loss of H from HfHX, in the gas", "what_changes": "the ligand X", "about": "These values are gathered from the members' own records, and the series may have further members that aren't given here. A pair of members is compared in the methods that have both. The methods disagree on it if two put it in opposite orders, each by more than any stated margin, and it's otherwise too close to tell if one is within that margin. Signs are counted likewise. A percentage is null where the mean size is within the margin. Agreement between methods doesn't show that they're right.", "quantities": [{"quantity": "the threshold at 0 K of dissociative attachment, with the electron on what is lost, in eV", "methods_and_checks": ["A threshold is the least energy that an electron has to bring for the parts at rest, with no barrier or resonance calculated, and a negative one means that the step gives out energy. Single points in PySCF, in a triple-zeta basis with diffuse functions (quadruple zeta for CCSD(T)), on ωB97X-D3(BJ) structures, with a shared spin–orbit shift and, unless the value is vertical, zero-point energy. A member may never have been made. Each ion has the lowest form that any start reached. Other isomers weren't searched for, and may lie lower. Thresholds of attachment aren't checked against measurements."], "members": [{"member": "e⁻ + HfCpH → HfCp + H⁻ (X = Cp)", "note": "The methods disagree on the spin of HfCpH: the triplet is lower in r²SCAN-D4, by up to 0.05 eV. The relaxed HfCpH is taken as the singlet in every method. In ωB97M-V, HfCpH is a mixture of spins (⟨S²⟩ is 0.52, against 0.00 for a pure singlet), and no energy is corrected for that. Its own record has more doubts.", "ωB97M-V": 2.34, "PBE0-D3(BJ)": 2.42, "r²SCAN-D4": 2.42, "B2GP-PLYP-D3(BJ)": 2.52, "CCSD(T)": 2.22}, {"member": "e⁻ + HfH2 → HfH + H⁻ (X = H)", "note": "In ωB97M-V, HfH2 is a mixture of spins (⟨S²⟩ is 0.32, against 0.00 for a pure singlet), and no energy is corrected for that.", "ωB97M-V": 2.13, "PBE0-D3(BJ)": 2.33, "r²SCAN-D4": 2.3, "B2GP-PLYP-D3(BJ)": 2.31, "CCSD(T)": 2.11}, {"member": "e⁻ + HfHF → HfF + H⁻ (X = F)", "note": "In ωB97M-V, HfHF is a mixture of spins (⟨S²⟩ is 0.15, against 0.00 for a pure singlet), and no energy is corrected for that.", "ωB97M-V": 1.88, "PBE0-D3(BJ)": 2.07, "r²SCAN-D4": 2.14, "B2GP-PLYP-D3(BJ)": 2.04, "CCSD(T)": 1.91}, {"member": "e⁻ + HfHCl → HfCl + H⁻ (X = Cl)", "note": "In ωB97M-V, HfHCl is a mixture of spins (⟨S²⟩ is 0.26, against 0.00 for a pure singlet), and no energy is corrected for that. In the reference determinant of B2GP-PLYP-D3(BJ), HfCl is a mixture of spins (⟨S²⟩ is 0.90, against 0.75 for a pure doublet), which makes B2GP-PLYP-D3(BJ) less sure.", "ωB97M-V": 2.11, "PBE0-D3(BJ)": 2.28, "r²SCAN-D4": 2.33, "B2GP-PLYP-D3(BJ)": 2.27, "CCSD(T)": 2.09}, {"member": "e⁻ + HfH(NMe2) → Hf(NMe2) + H⁻ (X = NMe2, dimethylamido)", "ωB97M-V": 2.14, "PBE0-D3(BJ)": 2.27, "r²SCAN-D4": 2.29, "B2GP-PLYP-D3(BJ)": 2.33, "CCSD(T)": 2.23}], "agreement": {"margin": 0.05, "all methods": {"on_each_member's_sign": {"agree": 5, "disagree": 0}, "on_each_pair's_order": {"agree": 6, "disagree": 1, "too_close_to_tell": 3}}, "PBE0-D3(BJ) against ωB97M-V": {"on_each_member's_sign": {"agree": 5, "disagree": 0}, "on_each_pair's_order": {"agree": 7, "disagree": 0, "too_close_to_tell": 3}, "mean_difference": 0.154, "mean_absolute_difference_as_percent_of_the_mean_size": 7.3, "mean_absolute_difference_in_changes_between_members_as_percent_of_their_mean_size": 31.6}, "r²SCAN-D4 against ωB97M-V": {"on_each_member's_sign": {"agree": 5, "disagree": 0}, "on_each_pair's_order": {"agree": 7, "disagree": 0, "too_close_to_tell": 3}, "mean_difference": 0.176, "mean_absolute_difference_as_percent_of_the_mean_size": 8.3, "mean_absolute_difference_in_changes_between_members_as_percent_of_their_mean_size": 45.3}, "B2GP-PLYP-D3(BJ) against ωB97M-V": {"on_each_member's_sign": {"agree": 5, "disagree": 0}, "on_each_pair's_order": {"agree": 7, "disagree": 0, "too_close_to_tell": 3}, "mean_difference": 0.174, "mean_absolute_difference_as_percent_of_the_mean_size": 8.2, "mean_absolute_difference_in_changes_between_members_as_percent_of_their_mean_size": 8.4}, "CCSD(T) against ωB97M-V": {"on_each_member's_sign": {"agree": 5, "disagree": 0}, "on_each_pair's_order": {"agree": 6, "disagree": 0, "too_close_to_tell": 4}, "mean_difference": -0.008, "mean_absolute_difference_as_percent_of_the_mean_size": 2.6, "mean_absolute_difference_in_changes_between_members_as_percent_of_their_mean_size": 49.5}}}, {"quantity": "the threshold at 0 K of dissociative ionisation, in eV", "methods_and_checks": ["A threshold is the least energy that an electron has to bring for the parts at rest, with no barrier or resonance calculated, and a negative one means that the step gives out energy. Single points in PySCF, in a triple-zeta basis with diffuse functions (quadruple zeta for CCSD(T)), on ωB97X-D3(BJ) structures, with a shared spin–orbit shift and, unless the value is vertical, zero-point energy. A member may never have been made. Each ion has the lowest form that any start reached. Other isomers weren't searched for, and may lie lower. The check that follows covers only the members that are marked as within it. On 16 measured thresholds of dissociative ionisation (of halomethanes, three hydrides and three carbonyls), ωB97M-V is off by a mean of 0.25 eV (2.1%), which passes the limit of 3% that was set beforehand, as do its trends."], "members": [{"member": "e⁻ + HfCpH → HfCp⁺ + H + 2 e⁻ (X = Cp)", "note": "The methods disagree on the spin of HfCpH: the triplet is lower in r²SCAN-D4, by up to 0.05 eV. The relaxed HfCpH is taken as the singlet in every method. The methods disagree on the spin of HfCp⁺: the triplet is lower in PBE0-D3(BJ) and r²SCAN-D4, by up to 0.08 eV. The relaxed HfCp⁺ is taken as the singlet in every method. Its own record has more doubts.", "ωB97M-V": 9.07, "PBE0-D3(BJ)": 8.91, "r²SCAN-D4": 9.0, "B2GP-PLYP-D3(BJ)": 8.96, "CCSD(T)": 9.1}, {"member": "e⁻ + HfH2 → HfH⁺ + H + 2 e⁻ (X = H)", "note": "In ωB97M-V, HfH2 is a mixture of spins (⟨S²⟩ is 0.32, against 0.00 for a pure singlet), and no energy is corrected for that. In ωB97M-V, HfH⁺ is a mixture of spins (⟨S²⟩ is 0.50, against 0.00 for a pure singlet), and no energy is corrected for that.", "ωB97M-V": 9.66, "PBE0-D3(BJ)": 9.66, "r²SCAN-D4": 9.76, "B2GP-PLYP-D3(BJ)": 9.56, "CCSD(T)": 9.69}, {"member": "e⁻ + HfHF → HfF⁺ + H + 2 e⁻ (X = F)", "note": "In ωB97M-V, HfHF is a mixture of spins (⟨S²⟩ is 0.15, against 0.00 for a pure singlet), and no energy is corrected for that. In ωB97M-V, HfF⁺ is a mixture of spins (⟨S²⟩ is 0.38, against 0.00 for a pure singlet), and no energy is corrected for that.", "ωB97M-V": 9.79, "PBE0-D3(BJ)": 9.77, "r²SCAN-D4": 9.83, "B2GP-PLYP-D3(BJ)": 9.69, "CCSD(T)": 9.85}, {"member": "e⁻ + HfHCl → HfCl⁺ + H + 2 e⁻ (X = Cl)", "note": "In ωB97M-V, HfHCl is a mixture of spins (⟨S²⟩ is 0.26, against 0.00 for a pure singlet), and no energy is corrected for that. In ωB97M-V, HfCl⁺ is a mixture of spins (⟨S²⟩ is 0.39, against 0.00 for a pure singlet), and no energy is corrected for that.", "ωB97M-V": 9.86, "PBE0-D3(BJ)": 9.78, "r²SCAN-D4": 9.84, "B2GP-PLYP-D3(BJ)": 9.75, "CCSD(T)": 9.89}, {"member": "e⁻ + HfH(NMe2) → Hf(NMe2)⁺ + H + 2 e⁻ (X = NMe2, dimethylamido)", "note": "In the reference determinant of CCSD(T), Hf(NMe2)⁺ is a mixture of spins (⟨S²⟩ is 0.42, against 0.00 for a pure singlet), which makes CCSD(T) less sure.", "ωB97M-V": 8.8, "PBE0-D3(BJ)": 8.75, "r²SCAN-D4": 8.84, "B2GP-PLYP-D3(BJ)": 8.64, "CCSD(T)": 8.88}], "agreement": {"margin": 0.05, "all methods": {"on_each_member's_sign": {"agree": 5, "disagree": 0}, "on_each_pair's_order": {"agree": 9, "disagree": 0, "too_close_to_tell": 1}}, "PBE0-D3(BJ) against ωB97M-V": {"on_each_member's_sign": {"agree": 5, "disagree": 0}, "on_each_pair's_order": {"agree": 9, "disagree": 0, "too_close_to_tell": 1}, "mean_difference": -0.062, "mean_absolute_difference_as_percent_of_the_mean_size": 0.7, "mean_absolute_difference_in_changes_between_members_as_percent_of_their_mean_size": 13.4}, "r²SCAN-D4 against ωB97M-V": {"on_each_member's_sign": {"agree": 5, "disagree": 0}, "on_each_pair's_order": {"agree": 9, "disagree": 0, "too_close_to_tell": 1}, "mean_difference": 0.018, "mean_absolute_difference_as_percent_of_the_mean_size": 0.6, "mean_absolute_difference_in_changes_between_members_as_percent_of_their_mean_size": 14.1}, "B2GP-PLYP-D3(BJ) against ωB97M-V": {"on_each_member's_sign": {"agree": 5, "disagree": 0}, "on_each_pair's_order": {"agree": 10, "disagree": 0}, "mean_difference": -0.116, "mean_absolute_difference_as_percent_of_the_mean_size": 1.2, "mean_absolute_difference_in_changes_between_members_as_percent_of_their_mean_size": 4.6}, "CCSD(T) against ωB97M-V": {"on_each_member's_sign": {"agree": 5, "disagree": 0}, "on_each_pair's_order": {"agree": 9, "disagree": 0, "too_close_to_tell": 1}, "mean_difference": 0.046, "mean_absolute_difference_as_percent_of_the_mean_size": 0.5, "mean_absolute_difference_in_changes_between_members_as_percent_of_their_mean_size": 4.6}}}, {"quantity": "the threshold at 0 K of dissociative attachment, with the electron on what remains, in eV", "methods_and_checks": ["A threshold is the least energy that an electron has to bring for the parts at rest, with no barrier or resonance calculated, and a negative one means that the step gives out energy. Single points in PySCF, in a triple-zeta basis with diffuse functions (quadruple zeta for CCSD(T)), on ωB97X-D3(BJ) structures, with a shared spin–orbit shift and, unless the value is vertical, zero-point energy. A member may never have been made. Each ion has the lowest form that any start reached. Other isomers weren't searched for, and may lie lower. Thresholds of attachment aren't checked against measurements."], "members": [{"member": "e⁻ + HfCpH → HfCp⁻ + H (X = Cp)", "note": "The methods disagree on the spin of HfCpH: the triplet is lower in r²SCAN-D4, by up to 0.05 eV. The relaxed HfCpH is taken as the singlet in every method. In ωB97M-V, HfCpH is a mixture of spins (⟨S²⟩ is 0.52, against 0.00 for a pure singlet), and no energy is corrected for that. Its own record has more doubts.", "ωB97M-V": 2.87, "PBE0-D3(BJ)": 2.52, "r²SCAN-D4": 2.56, "B2GP-PLYP-D3(BJ)": 2.74, "CCSD(T)": 2.55}, {"member": "e⁻ + HfH2 → HfH⁻ + H (X = H)", "note": "In ωB97M-V, HfH2 is a mixture of spins (⟨S²⟩ is 0.32, against 0.00 for a pure singlet), and no energy is corrected for that.", "ωB97M-V": 2.67, "PBE0-D3(BJ)": 2.46, "r²SCAN-D4": 2.47, "B2GP-PLYP-D3(BJ)": 2.58, "CCSD(T)": 2.53}, {"member": "e⁻ + HfHF → HfF⁻ + H (X = F)", "note": "In ωB97M-V, HfHF is a mixture of spins (⟨S²⟩ is 0.15, against 0.00 for a pure singlet), and no energy is corrected for that.", "ωB97M-V": 2.66, "PBE0-D3(BJ)": 2.44, "r²SCAN-D4": 2.52, "B2GP-PLYP-D3(BJ)": 2.5, "CCSD(T)": 2.52}, {"member": "e⁻ + HfHCl → HfCl⁻ + H (X = Cl)", "note": "In ωB97M-V, HfHCl is a mixture of spins (⟨S²⟩ is 0.26, against 0.00 for a pure singlet), and no energy is corrected for that.", "ωB97M-V": 2.55, "PBE0-D3(BJ)": 2.36, "r²SCAN-D4": 2.42, "B2GP-PLYP-D3(BJ)": 2.42, "CCSD(T)": 2.43}], "agreement": {"margin": 0.05, "all methods": {"on_each_member's_sign": {"agree": 4, "disagree": 0}, "on_each_pair's_order": {"agree": 2, "disagree": 0, "too_close_to_tell": 4}}, "PBE0-D3(BJ) against ωB97M-V": {"on_each_member's_sign": {"agree": 4, "disagree": 0}, "on_each_pair's_order": {"agree": 5, "disagree": 0, "too_close_to_tell": 1}, "mean_difference": -0.243, "mean_absolute_difference_as_percent_of_the_mean_size": 9.0, "mean_absolute_difference_in_changes_between_members_as_percent_of_their_mean_size": 50.5}, "r²SCAN-D4 against ωB97M-V": {"on_each_member's_sign": {"agree": 4, "disagree": 0}, "on_each_pair's_order": {"agree": 3, "disagree": 0, "too_close_to_tell": 3}, "mean_difference": -0.195, "mean_absolute_difference_as_percent_of_the_mean_size": 7.3, "mean_absolute_difference_in_changes_between_members_as_percent_of_their_mean_size": 61.9}, "B2GP-PLYP-D3(BJ) against ωB97M-V": {"on_each_member's_sign": {"agree": 4, "disagree": 0}, "on_each_pair's_order": {"agree": 5, "disagree": 0, "too_close_to_tell": 1}, "mean_difference": -0.127, "mean_absolute_difference_as_percent_of_the_mean_size": 4.7, "mean_absolute_difference_in_changes_between_members_as_percent_of_their_mean_size": 21.6}, "CCSD(T) against ωB97M-V": {"on_each_member's_sign": {"agree": 4, "disagree": 0}, "on_each_pair's_order": {"agree": 3, "disagree": 0, "too_close_to_tell": 3}, "mean_difference": -0.18, "mean_absolute_difference_as_percent_of_the_mean_size": 6.7, "mean_absolute_difference_in_changes_between_members_as_percent_of_their_mean_size": 61.9}}}]}